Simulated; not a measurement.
{"formula": "ScB2", "space_group": "P6/mmm", "property": "relaxed structure and ground state", "method": {"name": "HSEsol", "program": "dft", "in_general": "The crystal is relaxed with density functional theory in a plane-wave PAW code, using HSEsol, a hybrid of PBEsol with a quarter of exact exchange at short range, with spin. DFT starts from a learned potential's guess (PET-MAD or PET-OMat) where that lies near the starting structure, and from the starting structure too where the guess goes far. A few collinear magnetic orders are tried wherever a moment survives, and the relaxation keeps the starting symmetry unless such an order lowers it. All this is at 0 K, for perfectly ordered crystals, without zero-point energy, spin–orbit coupling, a Hubbard U or long-range dispersion forces. Here r²SCAN relaxes each crystal first and searches its magnetic orders. HSEsol then relaxes it again on a coarser k-mesh, and its energy is corrected to the usual mesh by the change that r²SCAN shows between the two. In HSE06, where we tested it, that leaves an error of about 2 meV per atom in an insulator, and up to 20 in a metal. Where both functionals give a crystal no moments and a gap of over 0.15 eV, and r²SCAN shows that the coarser mesh displaces its structure, that is corrected in the same way.", "caveats": ["HSEsol keeps HSE06's screening length, which HSE06's authors chose partly by its agreement with 13 solids' measured band gaps."]}, "notes": ["HSEsol began from r²SCAN's result, and ran on a coarser k-mesh. Its energy is corrected to the usual mesh by the change that r²SCAN shows between the two, which in a metal leaves it uncertain by 5 to 20 meV per atom."], "values": {"volume_Å3_per_atom": 9.82, "density_g_per_cm3": 3.75, "formation_energy_eV_per_atom": -0.933, "band_gap_eV": 0.0, "magnetic_order": "none"}, "structure": {"cell": {"a": 3.123, "c": 3.487}, "sites": [["Sc", "1a", 0, 0, 0], ["B", "2d", "1/3", "2/3", 0.5]], "relaxed_in": "HSEsol", "starting_structure": "a measured one from the Crystallography Open Database", "before_relaxation": {"space_group": "P6/mmm", "cell": {"a": 3.15, "c": 3.52}, "sites": [["Sc", "1a", 0, 0, 0], ["B", "2d", "1/3", "2/3", 0.5]]}}, "measured": ["Measured at an unlisted temperature: a = 3.150 Å and c = 3.520 Å (Inorganic Materials (USSR) 3, 1304, 1967; COD 1510831). The relaxed volume is 2.6% smaller."], "notes_on_the_results": {"notes": ["Relaxed ScB₂: space group P6/mmm, 3 atoms in the primitive cell, 9.82 Å³ per atom, 3.75 g/cm³", "Neighbours: Sc has 12 B at 2.51 Å and 8 Sc (6 at 3.12 and 2 at 3.49 Å). B has 3 B at 1.80 Å and 6 Sc at 2.51 Å.", "Formation energy: −0.933 eV per atom, from hcp Sc (space group P6_3/mmc, ferromagnetic in the lowest state that our search found in HSEsol, unlike the real metal) and α-rhombohedral B (space group R-3m).", "Magnetism: no moments. No lower state with moments came from a search in r²SCAN.", "r²SCAN had relaxed the crystal to 10.05 Å³ per atom.", "Band gap (HSEsol): none, so it is a metal."]}, "run_times": {"this_calculation": ["r²SCAN single point, 6 runs (3 atoms): from 1 s (900 k-points) to 5 s (1,210 k-points, spin-polarised, light settings) on 4 vCPUs, summing to 17 s.", "r²SCAN relaxation, 2 runs (3 atoms, 5 steps): 9 s (1,584 k-points) and 18 s (8,379 k-points) on 4 vCPUs.", "HSEsol relaxation (3 atoms, 900 k-points, 5 steps): 52 s on 16 vCPUs (AMD EPYC).", "Together these used 17 vCPU-minutes."]}}